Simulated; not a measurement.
{"formula": "La2NiGaSe5", "space_group": "Cmc2_1", "property": "relaxed structure and formation energy", "method": {"name": "r²SCAN", "program": "dft", "known_error": "On compounds other than oxides and halides in our tests, it missed measured formation enthalpies by 0.06 eV per atom and volumes by 1.6% on average. Its competing phases and elements may have used any of our builds. Put on one zero, their energies agreed within 0.13 meV per atom in nine of ten, but about one magnetic run in fifty ended in another state."}, "notes": ["A learned potential took the relaxation's first steps, and DFT finished it. No distortion of lower symmetry was looked for, except any that an order of spins or orbitals brings, so the crystal may be unstable against one.", "The hull is built from a list of measured and predicted phases of these elements, in the same method. Most of those were relaxed by a learned potential and then loosely by DFT, which in a few left the potential's cell as it was.", "In our tests the cohesive energies of 22 transition metals missed by 0.4 eV per atom on average, and a compound carries its elements' errors in proportion.", "A label such as La1 counts that element's sites, in the structure's order.", "Our list of phases has no other structure of this formula, so none was compared.", "Its gap is called direct or indirect in the zone of the magnetic cell, which is twice as large as the crystal's primitive cell and folds its bands.", "r²SCAN can choose the wrong magnetic order, or give one to a crystal that really has none."], "caution": "Some of these results are doubtful; see the notes after them.", "values": {"formation_energy_eV_per_atom": -1.464, "energy_above_hull_meV_per_atom": 90, "cohesive_energy_eV_per_atom": 4.57, "band_gap_eV": 0.28, "gap_is_direct": false, "least_direct_gap_eV": 0.3, "density_g_per_cm3": 5.97, "volume_Å3_per_atom": 24.77, "magnetic_order": "antiferromagnetic", "kind_of_order_is_decided_in_this_method": true, "net_moment_μB_per_formula_unit": 0.0, "dimensions_of_bonding": 3, "is_polar": true, "nearest_neighbours_Å": {"Ni–Se": 2.35, "Ga–Se": 2.44, "La–Se": 3.01}, "neighbours": {"La1": "8 Se at 3.01 to 3.39 Å and 2 Ni at 3.09 Å", "La2": "8 Se at 3.03 to 3.33 Å and 1 Ni at 3.06 Å", "Ni": "4 Se (2 at 2.35, 1 at 2.40 and 1 at 2.46 Å) and 3 La (1 at 3.06 and 2 at 3.09 Å) [NiSe₄, with angles of 96, 111, 116 and 123°]", "Ga": "4 Se (2 at 2.44 and 2 at 2.47 Å) [GaSe₄ tetrahedron, angles 95 to 115°]", "Se1": "2 Ga at 2.47 Å (113° apart) and 2 La at 3.25 and 3.33 Å", "Se2": "1 Ga at 2.44 Å, 1 Ni at 2.46 Å (Ga–Se–Ni 140°) and 3 La (2 at 3.17 and 1 at 3.22 Å)", "Se3": "2 Ni at 2.35 Å (123° apart) and 3 La (2 at 3.03 and 1 at 3.39 Å)", "Se4": "1 Ni at 2.40 Å and 4 La (2 at 3.01 and 2 at 3.12 Å)", "Se5": "1 Ga at 2.44 Å and 4 La (2 at 3.15 and 2 at 3.17 Å)"}, "shortest_distances_of_other_pairs_Å": {"La–Ga": 3.83}, "lowest_mixture_of_other_formulas": [{"formula": "La2Se3", "space_group": "Pnma", "share_of_atoms": 0.556, "formation_energy_eV_per_atom": -2.348, "structure_is_by_analogy": true}, {"formula": "NiGa2Se4", "space_group": "P-3m1", "share_of_atoms": 0.346, "formation_energy_eV_per_atom": -0.619, "structure_is_from": "our own calculations"}, {"formula": "Ni5GaSe2", "space_group": "I4/mmm", "share_of_atoms": 0.099, "formation_energy_eV_per_atom": -0.36, "structure_is_by_analogy": true}], "energy_above_that_mixture_meV_per_atom": 90}, "structure": {"cell": {"a": 4.137, "b": 18.22, "c": 11.831}, "sites": [["La", "4a", 0, 0.1089, 0], ["La", "4a", 0, 0.1352, 0.3764], ["Ni", "4a", 0, 0.2669, 0.536], ["Ga", "4a", 0, 0.4247, 0.2327], ["Se", "4a", 0, 0.0499, 0.6249], ["Se", "4a", 0, 0.3102, 0.3392], ["Se", "4a", 0, 0.294, 0.028], ["Se", "4a", 0, 0.3602, 0.6789], ["Se", "4a", 0, 0.5039, 0.3988]], "relaxed_in": "r²SCAN", "before_relaxation": {"source": "a calculated one from the Alexandria database", "space_group": "Cmc2_1", "cell": {"a": 4.138, "b": 18.019, "c": 11.846}, "sites": [["La", "4a", 0, 0.1127, 0], ["La", "4a", 0, 0.126, 0.3756], ["Ni", "4a", 0, 0.2592, 0.5417], ["Ga", "4a", 0, 0.4107, 0.2147], ["Se", "4a", 0, 0.0438, 0.6174], ["Se", "4a", 0, 0.3015, 0.3489], ["Se", "4a", 0, 0.3016, 0.0432], ["Se", "4a", 0, 0.3544, 0.6819], ["Se", "4a", 0, 0.4959, 0.3898]]}}, "notes_on_the_results": {"notes": ["Through its 8 Se, La1 shares faces with 3 La and 2 Ni, edges with 3 La and 2 Ga, and corners with 4 La and 2 Ga. Through its 8 Se, La2 shares faces with 3 La and 1 Ni, edges with 3 La, and corners with 4 La, 4 Ni and 5 Ga. Through its 4 Se, Ni shares faces with 3 La, and corners with 4 La, 2 Ni (Ni–Se–Ni 123°) and 1 Ga. Through its 4 Se, Ga shares edges with 2 La, and corners with 7 La, 1 Ni and 2 Ga (Ga–Se–Ga 113°).", "The formation energy is relative to double hcp La, ferromagnetic fcc Ni, α-Ga and trigonal Se.", "Calculated moments can open a gap as narrow as this crystal's in one that is really a metal, as r²SCAN's do in TaSe₂, though a real gap may also be wider."]}, "run_times": {"relaxation_and_ground_state": ["The learned potential PET-OMat, first guess at the structure, which DFT may not use (18 atoms): 8 s on 4 vCPUs (AMD EPYC).", "r²SCAN single point (18 atoms, 24 k-points, spin-polarised): 45 s on 4 vCPUs (AMD EPYC).", "r²SCAN single point, 13 runs: from 12 s (18 atoms, 120 k-points, light settings) to 2.5 min (36 atoms, 120 k-points, spin-polarised) on 16 vCPUs (AMD EPYC), summing to 12 min.", "r²SCAN relaxation, 2 runs (spin-polarised): 2.2 min (36 atoms, 24 k-points, 6 steps) and 2.3 min (18 atoms, 120 k-points, 10 steps) on 16 vCPUs (AMD EPYC).", "r²SCAN single point with band energies, 4 runs (36 atoms, 120 k-points, spin-polarised): from 3.0 min (bands at 10 k-points) to 5.5 min (bands at 80 k-points) on 16 vCPUs (AMD EPYC), summing to 16 min.", "Together these used 8.9 vCPU-hours."]}}